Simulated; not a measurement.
{"material": "Mn₃Si on AlGaSb₂(001)", "family": "metallic compounds on III–V and II–VI semiconductors", "design": {"semiconductor": "AlGaSb2", "face": "(001)", "contact": "Mn3Si"}, "method": "Our DFT code. The contact is strained by up to 7% to fit the semiconductor's face, in up to eight orientations. For each, the learned potential PET-MAD searches where the two crystals end and how their outer atoms lie. Cells are ranked by its interface energy plus its energy for straining 1 nm of the contact. The lowest four, of those within 0.4 J/m² of the lowest, are relaxed in r²SCAN with PAW at 480 eV. Each alternates semiconductor and contact, with no vacuum and two interfaces, which are searched separately. Unless the face is polar, its barrier is the mean of the two. The electrostatic potential in the semiconductor's middle places the bulk's HSE06 band edges against r²SCAN's Fermi level, and the result is the mean over the cells. A cell's k-mesh is shifted to leave out the zone's centre and its other high-symmetry points, so that r²SCAN's narrow gap holds the Fermi level back less. VASP supplied the edges' small steps from the k-mesh to the true extrema, and the valence edge's rise by spin–orbit coupling.", "check_against_measurements": {"summary": "This method failed its comparison with measurements on such contacts. Against 47 published barriers of cleanly laid contacts on III–V crystals, nearly all pure metals and two on an antimony-covered face, it was 0.30 eV off (root mean square), and 0.19 eV too low on average. The difference between two contacts on one crystal was 0.22 eV off, which is worse than the 0.17 eV of predicting none, though the difference between two semiconductors under one metal did beat that. These compounds, the ordered alloys and interface energies are unchecked. So these values are this method's, and aren't known to be a real contact's.", "properties": {}}, "no_result": "2 of its 2 cells gave no result, as their electrons didn't reach self-consistency, their distances or energies were impossible, or their runs were lost.", "run_times": ["structure search with the learned potential PET-MAD, 3 runs (76 to 170 atoms): 700 to 917 s each on 16 vCPUs (AMD EPYC, Intel Xeon)."]}